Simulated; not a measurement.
{"formula": "Ca4Bi2Te", "space_group": "I-42d", "property": "vacancy", "of": {"defect": "Bi vacancy", "charge": 0}, "method": {"name": "r²SCAN+rVV10 supercell, relaxed in a fixed cell", "program": "dft", "known_error": "In 25 pure metals the vacancy's energy was 0.3 eV from the measured one on average and up to 1.1 eV off, and five vacancies other than O's in compounds with a gap were 0.2 to 1.1 eV too low; no alloy or metallic compound was checked, and of magnetic compounds only two oxides, whose O vacancies were 0.3 and 0.9 eV too high."}, "notes": ["It is in a supercell of 70 atoms that repeats every 13.5 Å.", "In the compound the chemical potential of Bi is at most its element's, and wherever it is lower, the vacancy costs less by as much.", "Only the neutral defect was calculated, though in a crystal with a gap a charged one may cost less.", "The values leave out spin–orbit coupling.", "The remaining notes are on the crystal's structure and ground state.", "Without spin–orbit coupling, the gap in r²SCAN+rVV10 of a compound of Pb, Bi or Po can be far wider than the real one, as it is in PbTe and Bi₂Te₃.", "With spin–orbit coupling a gap in r²SCAN+rVV10 is usually too narrow, so it needn't be nearer the real one than the gap without."], "structure": {"cell": {"a": 9.551, "c": 9.551}, "sites": [["Ca", "16e", 0.0746, 0.1758, 0.3061], ["Bi", "8d", 0.369, 0.25, 0.125], ["Te", "4a", 0, 0, 0]], "relaxed_in": "r²SCAN+rVV10", "starting_structure": "a guess, made by putting other elements into another crystal's structure, and relaxing or resizing it with learned potentials"}, "values": {"formation_energy_with_its_atom_put_in_its_element_eV": 3.95, "the_same_with_no_atom_moved_eV": 4.13, "element_as": "rhombohedral Bi (space group R-3m)", "change_of_net_moment_muB": 1.0}, "ground_state": {"method": "r²SCAN+rVV10", "program": "dft", "energy_above_hull_meV_per_atom": 0, "magnetic_order": "none"}, "notes_on_the_results": {"notes": ["Relaxing moves the nearest atoms: 8 Ca by between 0.44 Å inwards and 0.13 Å outwards.", "The crystal's gap in r²SCAN+rVV10 is 1.45 eV, and the vacancy leaves 1.0 electrons in it, about 1.0 eV above the valence band. Its empty levels lie down to about 0.2 eV under the conduction band, and further filled levels lie up to about 0.3 eV above the valence band.", "A learned potential (PET-OMat) gave DFT its first guess, and found no other low minimum by pushing the atoms around this vacancy. From the undistorted crystal, DFT reached the same energy."]}, "run_times": {"this_property": ["The learned potential PET-OMat, relaxations of a supercell with a vacancy (69 atoms, 1 defect position): 29 s on 16 vCPUs (AMD EPYC).", "r²SCAN+rVV10 relaxation in a fixed cell, 5 runs (4 k-points): from 60 s (70 atoms, 4 steps) to 5.5 min (69 atoms, spin-polarised, 7 steps) on 16 vCPUs (Intel Xeon), summing to 13 min.", "r²SCAN+rVV10 single point, 6 runs (69 atoms, spin-polarised): from 3.6 min to 6.4 min (both of those: 4 k-points) on 16 vCPUs (Intel Xeon), summing to 27 min.", "r²SCAN+rVV10 single point, 2 runs (14 atoms): 23 s (20 k-points) and 35 s (40 k-points) on 4 vCPUs (Intel Xeon).", "Together these used 11 vCPU-hours.", "Its runs, timed or not, include those on the perfect crystal, but not any shared ones behind its element's energy."]}}